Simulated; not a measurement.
{"formula": "La3Cu2Zn2Si4", "space_group": "Immm", "property": "plasma frequency and Fermi velocity", "method": {"name": "r²SCAN", "program": "The DFT code and BoltzTraP2 26.3.1", "known_error": "In our tests on 28 metals, its plasma frequencies missed the measured ones by 13% in the median and were mostly too high, most of all in the magnets Fe and FeSn, at 1.7 and 2.6 times the measured."}, "notes": ["BoltzTraP2 interpolated the bands from 1149 irreducible k-points. The sums over the Fermi surface are at 300 K, without spin–orbit coupling. The plasma frequency is Drude's, unscreened. All electrons are taken to have one mean free path λ, which isn't calculated. Correlations that make electrons heavier are left out.", "These are the figures of the magnetic order that is given, and can change much with that order."], "caution": "The crystal's structure or ground state is in some doubt; see the notes after the results.", "structure": {"cell": {"a": 4.208, "b": 4.301, "c": 24.225}, "sites": [["La", "2a", 0, 0, 0], ["La", "4j", 0.5, 0, 0.1534], ["Cu", "4i", 0, 0, 0.2503], ["Zn", "4j", 0.5, 0, 0.4013], ["Si", "4i", 0, 0, 0.4508], ["Si", "4j", 0.5, 0, 0.3008]], "relaxed_in": "r²SCAN", "starting_structure": "a calculated one from the Open Quantum Materials Database"}, "values": {"plasma_frequency_eV": 3.26, "rms_fermi_velocity_1e5_m_per_s": 4.63, "resistivity_times_mean_free_path_1e-16_ohm_m2": 22.6, "lowest_plasma_frequency_eV": 2.55, "highest_plasma_frequency_eV": 3.74, "resistivity_times_mean_free_path_along_best_axis_1e-16_ohm_m2": 17.6, "resistivity_times_mean_free_path_along_worst_axis_1e-16_ohm_m2": 36.2, "spin_polarisation_of_current_percent": 15}, "ground_state": {"method": "r²SCAN", "program": "dft", "energy_above_hull_meV_per_atom": 11, "magnetic_order": "ferromagnetic"}, "notes_on_the_results": {"notes": ["The plasma frequency is 3.74 eV along a, 3.38 along b and 2.55 along c, with a root mean square of 3.26.", "The resistivity times λ is 17.6 × 10⁻¹⁶ Ω m² along a, 20.7 along b and 36.2 along c, with a harmonic mean of 22.6.", "The mean plasma frequency is 2.47 eV for the majority spin and 2.12 eV for the minority spin, which add in squares. In these sums the two spins have 0.19 and 0.18 states per eV and atom, with root-mean-square velocities of 4.90 and 4.33 × 10⁵ m/s. With one relaxation time, the current's spin polarisation is 15%, in favour of the majority spin.", "The remaining notes are on the crystal's structure and ground state.", "DFT often gives a metal weak moments that the real one lacks, so this one's may not be real."]}, "run_times": {"this_property": ["r²SCAN single point with band energies, 8 runs (11 atoms, 400 k-points, spin-polarised): from 28 s (bands at 82 k-points) to 57 s (bands at 575 k-points) on 16 vCPUs (AMD EPYC), summing to 5.5 min.", "BoltzTraP2, band interpolation and Boltzmann transport, 4 runs (11 atoms, 10 bands): from 4 s (82 irreducible k-points) to 10 s (1,149 irreducible k-points) on 4 vCPUs (AMD EPYC), summing to 26 s.", "Together these used 90 vCPU-minutes."]}}